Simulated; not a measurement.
{"material": "amorphous Si₆₄Al₂₈P₈ oxide", "family": "silicate glasses and oxynitrides", "design": {"base": "Si", "second": "Al", "second_percent": 28, "third": "P", "third_percent": 8, "fourth": null, "fourth_percent": 0, "nitrogen": 0}, "nominal_atomic_percent": {"Al": 9.66, "O": 65.52, "P": 2.76, "Si": 22.07}, "method": "The learned potential PET-MAD-S 1.6 cooled 6 melts of about 97 atoms (starting temperature 4200 to 4400 K) at 92 to 97 K/ps, with its pressure corrected to DFT's, to 45% of their starting temperature, and then to 300 K in a few ps. r²SCAN+rVV10 then relaxed each glass's atoms and volume at 0 K. Springs kept the hot anions from pairing. So fast a quench leaves more disorder than a real glass has, and the composition may really crystallise or unmix. VASP then calculated the cells in r²SCAN+rVV10 at one k-point, without spin. A cell counts as relaxed if no force is over 0.15 eV/Å. A learned potential proposes how the ions follow a strain or a field, and directions in which it slides are pinned. That can leave one cell's modulus a fifth too high. The moduli are Voigt's averages, an upper bound. Neighbours are counted within 1.32 times the cation's usual distance to its three nearest anions, and their means are over the cations. The mean bond length averages each kind of bond's median. The formation energy is from the elements' crystals and molecules, whose runs had their own cutoff and k-meshes, with no correction. The electrons' responses are plain r²SCAN's. The spectrum is of independent electrons on a finer mesh, with the empty bands raised by HSE06's shift. Tauc's line is fitted where α is 30,000 to 200,000 per cm, and no gap is given where it ends well below the cells' lowest transitions. The index is at 633 nm, from ε∞ in a finite field, with that spectrum's dispersion.", "check_against_measurements": {"summary": "Against measurements on dense films and bulk glasses of oxides and oxynitrides, this method's mean error, and its root-mean-square error in a change, were: density 1% low and 5% (45 cases); Young's modulus 18% low and 21% (29 cases); index 1% high and 3% (34 cases); dielectric constant κ 3% low and 37% (76 cases); Tauc gap 13% low and 23% (31 cases, and 1 with no value). Over amorphous materials of all sorts, they were 1% high and 2% for 50 bond lengths, and 1% high and 13% for 53 coordination numbers. No formation energy or thermal conductivity was compared.", "properties": {"density": {"bar": "met", "least_change_taken_as_resolved": "12%"}, "Young's modulus": {"bar": "missed, with an error in a change of 21% (23% among films), against a bar of 11% and 64% for predicting no change", "least_change_taken_as_resolved": "26%"}, "refractive index": {"bar": "missed, with an error in a change of 4.1% among films, against a bar of 3.5% and 19% for predicting no change", "least_change_taken_as_resolved": "7%"}, "dielectric constant κ": {"bar": "missed, with an error in a change of 37% (45% among films), against a bar of 15% and 90% for predicting no change", "least_change_taken_as_resolved": "57%"}, "Tauc gap": {"bar": "missed, with an error in a change of 23%, against a bar of 9% and 39% for predicting no change", "least_change_taken_as_resolved": "26%"}, "mean bond length": {"bar": "missed, with an error in a change of 2.7% among films, against a bar of 2% and 22% for predicting no change", "least_change_taken_as_resolved": "4%"}, "mean coordination number": {"bar": "missed, with an error in a change of 13% (15% among films), against a bar of 10% and 69% for predicting no change", "least_change_taken_as_resolved": "17%"}}}, "density_g_per_cm3": {"mean": 2.454, "standard_error": 0.051, "cells": 6}, "youngs_modulus_gpa": {"mean": 75.599, "standard_error": 5.074, "cells": 6}, "refractive_index": {"mean": 1.519, "standard_error": 0.012, "cells": 4}, "static_dielectric_constant": {"mean": 4.818, "standard_error": 0.29, "cells": 4}, "tauc_gap_ev": {"mean": 6.77, "standard_error": 0.136, "cells": 4}, "mean_coordination": {"mean": 4.04, "standard_error": 0.01, "cells": 6}, "mean_bond_length_angstrom": {"mean": 1.651, "standard_error": 0.004, "cells": 6}, "formation_energy_ev_per_atom": {"mean": -2.956, "standard_error": 0.012, "cells": 6}, "reuss_lower_bound_on_youngs_modulus_gpa": 54.931, "neighbours": {"Al": {"O": {"number": 4.143, "median_distance_angstrom": 1.757}}, "O": {"Al": {"number": 0.607, "median_distance_angstrom": 1.757}, "P": {"number": 0.168, "median_distance_angstrom": 1.526}, "Si": {"number": 1.351, "median_distance_angstrom": 1.619}}, "P": {"O": {"number": 4.0, "median_distance_angstrom": 1.526}}, "Si": {"O": {"number": 4.0, "median_distance_angstrom": 1.619}}}, "spectrum": {"note": "Near and below the gap it includes the defect states that so fast a quench leaves.", "photon_energy_ev": [5.8, 6.3, 6.8, 7.3, 7.8, 8.3, 8.8, 9.3, 9.8], "epsilon_2": [0.0, 0.002, 0.016, 0.061, 0.139, 0.26, 0.411, 0.594, 0.853]}, "notes_on_the_results": {"remarks": ["HSE06's highest filled and lowest empty levels at Γ, which may be a defect's, lie 6.22, 6.28, 6.50, 6.21 eV apart in the cells. It puts the six levels on each side of the gap 1.16 eV further apart, on average, than r²SCAN does.", "Tauc's line is fitted to the cells' mean r²SCAN spectrum of independent electrons, raised by that much, where α is 30,000 to 200,000 cm⁻¹. α first reaches 10,000 cm⁻¹ at 7.25 eV and 100,000 cm⁻¹ at 8.75 eV.", "The cells' own indices are 1.502, 1.528, 1.498, 1.548, and those cells' mean density is 2.463 g/cm³."]}, "run_times": ["melt and quench on the learned potential PET-MAD-S 1.6 (with VASP's single points, to correct its pressure), 6 runs (96 to 99 atoms): 5,281 to 7,601 s each on 4 vCPUs (AMD EPYC).", "r²SCAN+rVV10 relaxation in VASP, 6 runs (96 to 99 atoms): 255 to 454 s each on 16 vCPUs (AMD EPYC, Intel Xeon).", "r²SCAN response to a field in VASP, 4 runs (96 to 99 atoms): 891 to 1,230 s each on 16 vCPUs (AMD EPYC, Intel Xeon).", "r²SCAN response to a field in VASP (again, by damped steps, as the Born charges had missed their sum rule), 2 runs (96 to 99 atoms): 1,555 to 1,856 s each on 16 vCPUs (AMD EPYC).", "r²SCAN+rVV10 force constants in VASP, 4 runs (96 to 99 atoms): 343 to 610 s each on 16 vCPUs (AMD EPYC, Intel Xeon).", "r²SCAN+rVV10 elastic constants in VASP, 6 runs (96 to 99 atoms): 716 to 1,151 s each on 16 vCPUs (AMD EPYC).", "HSE06 levels in VASP, 4 runs (96 to 99 atoms): 100 to 145 s each on 16 vCPUs (AMD EPYC, Intel Xeon).", "r²SCAN optical spectrum in VASP, 4 runs (96 to 99 atoms): 301 to 596 s each on 16 vCPUs (AMD EPYC, Intel Xeon)."]}